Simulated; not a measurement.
{"formula": "RbLaSnS4", "space_group": "P2_1/m", "property": "lattice thermal conductivity", "of": {"temperature_K": 300}, "method": {"name": "harmonic phonons by finite displacements in r²SCAN+rVV10", "program": "Our DFT code for the forces and phonopy 4.13 for the interpolation, with our own scripts for the force constants and sums", "known_error": "In our tests of r²SCAN, 11 of 136 crystals with a measured structure had an imaginary mode, and in 7 crystals whose lowest mode was at 20i to 73i cm⁻¹, VASP's lay within 9 cm⁻¹ of it."}, "notes": ["The values leave out spin–orbit coupling.", "The remaining notes are on the crystal's structure and ground state.", "The gap in r²SCAN+rVV10 is typically 20 to 30% too narrow, by our tests."], "caution": "Some of these results are doubtful; see the notes after them.", "values": {"conductivity_W_per_m_K": null}, "structure": {"cell": {"a": 6.898, "b": 6.849, "c": 9.022, "beta": 107.89}, "sites": [["Rb", "2e", 0.2413, 0.25, 0.4402], ["La", "2e", 0.2705, 0.25, 0.9446], ["Sn", "2e", 0.7255, 0.25, 0.8203], ["S", "2e", 0.9292, 0.25, 0.6535], ["S", "2e", 0.9393, 0.25, 0.0843], ["S", "4f", 0.488, 0.5134, 0.7861]], "relaxed_in": "r²SCAN+rVV10", "starting_structure": "a calculated one from the Alexandria database"}, "ground_state": {"method": "r²SCAN+rVV10", "program": "our DFT code", "energy_above_hull_meV_per_atom": 31, "magnetic_order": "none"}, "notes_on_the_results": {"notes": ["No conductivity was calculated, since the Boltzmann equation needs every phonon to be real.", "There are imaginary modes at 4 of the 8 wavevectors that were calculated. The lowest calculated mode is 73i cm⁻¹ at Γ. It has 81% of its kinetic energy on S and 19% on La, and moves the atoms mostly along b. S moves furthest. So the crystal would distort at 0 K, unless zero-point motion prevents it. Heat can make such a structure stable, which harmonic phonons can't show."]}, "run_times": {"this_property": ["Our DFT code, r²SCAN+rVV10 single point (14 atoms, 48 k-points): 21 s on 4 vCPUs (Intel Xeon).", "Our DFT code, r²SCAN+rVV10 single point, 109 runs: from 10 s (14 atoms, 48 k-points) to 47 s (28 atoms, 24 k-points) on 16 vCPUs (Intel Xeon), summing to 47 min.", "Our DFT code, r²SCAN DFPT permittivity and Born charges with their ground state (14 atoms, 36 k-points, further k-points of its own for the field's response): 50 s on 16 vCPUs (Intel Xeon).", "phonopy, phonon spectrum and thermal properties from given force constants (14 atoms): 7 s on 4 vCPUs (Intel Xeon).", "phonopy, phonon density of states from given force constants (14 atoms): 2 s on 4 vCPUs (Intel Xeon).", "Together these used 13 vCPU-hours."]}}